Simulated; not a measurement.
{"formula": "KAgHgBr6", "space_group": "P1", "property": "band gap", "method": {"name": "HSE06, without phonons or spin–orbit coupling, but for the values that name the coupling", "program": "dft", "known_error": "In our tests on 80 compounds of Cu or Ag, HSE06 missed the measured gap by 0.35 eV on average, and was usually too narrow."}, "notes": ["HSE06's band edges were sought on its k-mesh, at points where the ground state's bands lie at or near their edges, and where its own levels pointed to a narrower gap. So a place that symmetry doesn't fix is usually taken from those bands, and is only rough.", "The change that spin–orbit coupling makes to the gap is from HSE06 made self-consistent with it.", "Coordinates of k are in the reciprocal axes of the conventional cell."], "caution": "The crystal's structure or ground state is in some doubt; see the notes after the results.", "structure": {"cell": {"a": 5.227, "b": 7.322, "c": 7.73, "alpha": 78.55, "beta": 84.23, "gamma": 74.64}, "sites": [["K", "1a", 0, 0, 0], ["Ag", "1a", 1.0076, 0.5452, 0.4315], ["Hg", "1a", 0.5042, 0.0489, 0.5102], ["Br", "1a", 0.3224, 0.4998, 0.1089], ["Br", "1a", 0.4175, 0.2179, 0.7659], ["Br", "1a", 0.6606, 0.6177, 0.9027], ["Br", "1a", 0.5613, 0.8441, 0.2797], ["Br", "1a", 1.0278, 0.7539, 0.6628], ["Br", "1a", 0.9437, 0.2353, 0.353]], "relaxed_in": "r²SCAN+rVV10", "starting_structure": "a calculated one from the Alexandria database"}, "values": {"band_gap_eV": 2.57, "gap_type": "indirect", "valence_top_at": "zone-boundary point k = (0.5, 0.5, 0.5)", "conduction_bottom_at": "near k = (0.19, 0.11, −0.23)", "least_direct_gap_eV": 2.65, "least_direct_gap_at": "near k = (0.19, 0.11, −0.23)", "band_gap_with_spin_orbit_eV": 2.52, "least_direct_gap_with_spin_orbit_eV": 2.57}, "ground_state": {"method": "r²SCAN+rVV10", "program": "dft", "energy_above_hull_meV_per_atom": 57, "band_gap_eV": 1.8, "band_gap_with_spin_orbit_eV": 1.76, "magnetic_order": "none"}, "notes_on_the_results": {"notes": ["The remaining notes are on the crystal's structure and ground state.", "The crystal's relaxation moved far from the starting structure."]}, "run_times": {"this_property": ["HSE06 single point with band energies, 2 runs (9 atoms): 18 s (18 k-points, bands at 2 k-points) and 39 s (40 k-points, bands at 7 k-points) on 16 vCPUs.", "HSE06+SOC single point with band energies (9 atoms, 18 k-points, bands at 2 k-points): 2.3 min on 16 vCPUs (Intel Xeon).", "Together these used 52 vCPU-minutes."]}}